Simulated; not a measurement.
{"formula": "NiTiO3", "space_group": "R-3", "property": "the optical frequencies, with the atoms that move in each", "method": {"name": "lattice dynamics at Γ, starting from the crystal as relaxed in revPBE+D3", "program": "our DFT code", "run_in": "revPBE+D3", "as_run": ["Our DFT code calculated the vibrations at Γ by perturbation theory in revPBE+D3, for the relaxed crystal, in its magnetic order."], "in_general": "The harmonic frequencies at the zone centre of the primitive cell are calculated in the ground state's own method and magnetic order, for a metal or an insulator. They leave out the longitudinal shift, anharmonicity and the rest of the zone, so they can't show that a crystal is stable. Against 15 or more crystals' measurements, r²SCAN's and HSE06's highest frequency was typically 2 or 3% off, more if soft. Our DFT code gives the force constants, or VASP the forces on displaced atoms, from which our own scripts take them. The scripts impose the crystal's symmetry and the acoustic sum rule, and find the modes."}, "notes": ["Our DFT code calculated the vibrations at Γ by perturbation theory in revPBE+D3, for the relaxed crystal, in its magnetic order."], "caution": "Some of these results are doubtful; see the notes after them.", "values": {"lowest_optical_vibration_at_Γ_in_cm⁻¹": 186, "highest_vibration_at_Γ_without_the_longitudinal_shift_in_cm⁻¹": 664}, "structure": {"cell": {"a": 5.043, "c": 13.7}, "sites": [["Ni", "6c", 0, 0, 0.1504], ["Ti", "6c", 0, 0, 0.3565], ["O", "18f", 0.0126, 0.6976, 0.2526]], "relaxed_in": "revPBE+D3", "starting_structure": "a measured one from the Crystallography Open Database"}, "notes_on_the_results": {"notes": ["Optical vibrations at Γ in cm⁻¹, each with the element that has the largest share of its kinetic energy: 186 (83% Ni), 223 (82% Ti), 224 (×2, 86% Ni), 226 (×2, 48% Ti), 259 (50% Ni), 275 (×2, 94% O), 296 (×2, 78% O), 323 (×2, 52% Ti), 344 (48% O), 381 (99% O), 408 (×2, 94% O), 440 (×2, 74% O), 453 (97% O), 465 (77% O), 527 (×2, 87% O), 590 (×2, 86% O), 642 (96% O), 664 (99% O). In a polar crystal these are the transverse frequencies.", "Each element's frequency in cm⁻¹, if one of its atoms moved in every primitive cell, all in step, with the other atoms held, as a root mean square over sites and directions: Ni 221, Ti 320 and O 441. The root mean square of all the frequencies at Γ, with the three acoustic ones as zero, is 383 cm⁻¹."], "on_the_method": {"caveats": ["D3's coefficients change steeply with this crystal's size, which may have given it a false cell, energy, modulus or magnetic order."]}}, "run_times": {"this_calculation": ["Our DFT code, revPBE+D3 DFPT Γ-point phonons with their ground state (20 atoms, 108 k-points, spin-polarised): 17 min on 16 vCPUs (Intel Xeon)."]}}